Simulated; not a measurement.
{"series": "Knocking SiH off 4H-SiC(0001), with one H on each top Si atom, from atom 84", "what_changes": "the kick's angle from the normal, at one azimuth", "about": "These values are gathered from the members' own records, and the series may have further members that aren't given here. A pair of members is compared in the methods that have both. The methods disagree on it if two put it in opposite orders, each by more than any stated margin, and it's otherwise too close to tell if one is within that margin. Signs are counted likewise. A percentage is null where the mean size is within the margin. Agreement between methods doesn't show that they're right.", "quantities": [{"quantity": "the least kick that takes it off, in eV", "methods_and_checks": ["Molecular dynamics in r²SCAN in VASP, on few k-points, with each threshold found to within 3%. Where surfaces are compared, each has one site, chosen for its few bonds to the host, and beside a foreign atom if any is. It needn't be the easiest site. A group's atoms all get the same velocity, and the threshold for a recoil of just one of them could be quite different. A sample was searched again in other functionals. Three thresholds in r²SCAN were checked against electron-beam damage. A threshold's largest part is the energy to free an atom, which was checked by 24 elements' cohesive energies, without zero-point or spin–orbit terms. In r²SCAN those are a mean of 0.36 eV (6%) off, and the differences between elements 0.51 eV (25%), of which 94% have the right sign. The three thresholds meet the marks that were set beforehand, and those differences miss theirs, of 20%. Neither check has a surface of this sort, so it's unchecked."], "members": [{"member": "0°", "r²SCAN": 12.9}, {"member": "25°", "r²SCAN": 14.5}, {"member": "50°", "note": "It probably has to squeeze past another atom.", "r²SCAN": 14.5}]}, {"quantity": "the frozen removal energy, in eV", "methods_and_checks": ["In VASP, on few k-points. The energy to take the kicked atoms far away with every atom frozen, theirs and the slab's, as single points on the r²SCAN structure. The slab and the free atoms are each neutral, and each the lowest that a few starting spins led to. The other methods start from r²SCAN's electronic states, and only rVV10 has long-range dispersion. Nothing relaxes, so it's more than a desorption energy. It can't be measured."], "members": [{"member": "0°", "r²SCAN": 10.27, "r²SCAN+rVV10": 10.5, "PBEsol": 10.71, "RPBE": 9.41, "HSE06": 10.54}, {"member": "25°", "r²SCAN": 10.27, "r²SCAN+rVV10": 10.5, "PBEsol": 10.71, "RPBE": 9.41, "HSE06": 10.54}, {"member": "50°", "r²SCAN": 10.27, "r²SCAN+rVV10": 10.5, "PBEsol": 10.71, "RPBE": 9.41, "HSE06": 10.54}], "agreement": {"margin": 0.1, "all methods": {"on_each_member's_sign": {"agree": 3, "disagree": 0}, "on_each_pair's_order": {"agree": 0, "disagree": 0, "too_close_to_tell": 3}}, "r²SCAN+rVV10 against r²SCAN": {"on_each_member's_sign": {"agree": 3, "disagree": 0}, "on_each_pair's_order": {"agree": 0, "disagree": 0, "too_close_to_tell": 3}, "mean_difference": 0.23, "mean_absolute_difference_as_percent_of_the_mean_size": 2.2, "mean_absolute_difference_in_changes_between_members_as_percent_of_their_mean_size": null}, "PBEsol against r²SCAN": {"on_each_member's_sign": {"agree": 3, "disagree": 0}, "on_each_pair's_order": {"agree": 0, "disagree": 0, "too_close_to_tell": 3}, "mean_difference": 0.44, "mean_absolute_difference_as_percent_of_the_mean_size": 4.3, "mean_absolute_difference_in_changes_between_members_as_percent_of_their_mean_size": null}, "RPBE against r²SCAN": {"on_each_member's_sign": {"agree": 3, "disagree": 0}, "on_each_pair's_order": {"agree": 0, "disagree": 0, "too_close_to_tell": 3}, "mean_difference": -0.86, "mean_absolute_difference_as_percent_of_the_mean_size": 8.4, "mean_absolute_difference_in_changes_between_members_as_percent_of_their_mean_size": null}, "HSE06 against r²SCAN": {"on_each_member's_sign": {"agree": 3, "disagree": 0}, "on_each_pair's_order": {"agree": 0, "disagree": 0, "too_close_to_tell": 3}, "mean_difference": 0.27, "mean_absolute_difference_as_percent_of_the_mean_size": 2.6, "mean_absolute_difference_in_changes_between_members_as_percent_of_their_mean_size": null}}}]}